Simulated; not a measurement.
{"formula": "InAl4Sb5", "space_group": "Imm2", "property": "orbital make-up of the electronic states", "method": {"name": "r²SCAN+rVV10, with Löwdin's projections of the states", "program": "our DFT code", "known_error": "In our tests on 61 crystals, our DFT code and VASP agreed within 0.05 eV on a centre and 1 point on a share nine times in ten, but another choice of orbitals often changes a share by 10 to 60% of itself, and typically moves a centre by 0.1 eV, or by 0.3 for an early metal's d and 0.7 for a metal's p."}, "notes": ["Our DFT code projects the states on free atoms' orbitals, made orthogonal by Löwdin's method, and our own script averages over energy, so counts and shares are approximate.", "A shell's centre is the mean energy of the middle 80% of its filled states, over all its element's atoms, and its marks are the means around their 10% and 90% points. Its count includes its share of the bonds, so a formally empty shell has one too.", "Energies are from the valence-band top, and states are counted down to −17 eV. A shell may have gaps between its marks, so its centre is a mean and needn't be a level. Weight in a distant band can pull a mark far out, and the centre too.", "The shares of the highest filled and the lowest empty state are means over any states that are degenerate with them. Those within 0.3 eV can differ, since a flatter band nearby can outweigh that state.", "The rest of the states lies in shells that aren't named, such as most elements' outer s, or in no orbital, as between the atoms.", "These states are calculated without spin–orbit coupling, which would split In 5p and Sb 5p.", "The remaining notes are on the crystal's structure and ground state.", "The gap in r²SCAN+rVV10 is typically 20 to 30% too narrow, by our tests.", "With spin–orbit coupling a gap in r²SCAN+rVV10 is usually too narrow, so it needn't be nearer the real one than the gap without."], "values": {"filled_shells": {"In 5s": {"electrons_per_atom": 1.1, "centre_eV": -5.88, "lower_mark_eV": -10.0, "upper_mark_eV": -3.2}, "In 5p": {"electrons_per_atom": 1.9, "centre_eV": null, "lower_mark_eV": null, "upper_mark_eV": -0.9}, "Al 3p": {"electrons_per_atom": 1.9, "centre_eV": null, "lower_mark_eV": null, "upper_mark_eV": -1.2}, "Sb 5s": {"electrons_per_atom": 1.4, "centre_eV": -9.5, "lower_mark_eV": -10.5, "upper_mark_eV": -6.2}, "Sb 5p": {"electrons_per_atom": 3.6, "centre_eV": -2.64, "lower_mark_eV": -5.4, "upper_mark_eV": -0.9}}, "shares_within_0.3_eV_of_the_valence_band_top_percent": {"Sb 5p": 81, "Al 3p": 9, "In 5p": 7, "the rest": 2}, "shares_within_0.3_eV_of_the_conduction_band_bottom_percent": {"Al 3p": 32, "Sb 5p": 17, "Sb 5s": 14, "In 5s": 9, "In 5p": 6, "the rest": 22}, "shares_of_the_highest_filled_state_percent": {"Sb 5p": 85, "In 5p": 8, "Al 3p": 5, "the rest": 2}, "shares_of_the_lowest_empty_state_percent": {"Al 3p": 26, "Sb 5p": 23, "In 5s": 13, "Sb 5s": 8, "In 5p": 8, "the rest": 22}}, "structure": {"cell": {"a": 4.402, "b": 22.027, "c": 6.228}, "sites": [["In", "2a", 0, 0, 0], ["Al", "4d", 0, 0.2022, 0.0002], ["Al", "4d", 0, 0.3975, 0.9989], ["Sb", "2b", 0, 0.5, 0.2243], ["Sb", "4d", 0, 0.1053, 0.2563], ["Sb", "4d", 0, 0.3, 0.2546]], "relaxed_in": "r²SCAN+rVV10", "starting_structure": "a calculated one, made by putting other elements into a structure from the Materials Project or the Crystallography Open Database and relaxing it with the learned potential PET-OMat"}, "ground_state": {"method": "r²SCAN+rVV10", "program": "our DFT code", "energy_above_hull_meV_per_atom": 3, "magnetic_order": "none"}, "notes_on_the_results": {"notes": ["Part of In 5p lies far down, among the s bands, which pull its lower mark down to −9.6 eV, and can pull its centre too, which comes out at −3.41 eV, so neither is given as a value.", "Part of Al 3p lies far down, among the s bands, which pull its lower mark down to −9.7 eV, and can pull its centre too, which comes out at −3.78 eV, so neither is given as a value."]}, "run_times": {"this_property": ["Our DFT code, r²SCAN+rVV10 single point with density of states (10 atoms, 6×6×6 k-mesh, 13×13×13 k-mesh for the density of states): 41 s on 16 vCPUs (AMD EPYC)."]}}